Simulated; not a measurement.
{"formula": "RbCoNpN3", "space_group": "P-1", "property": "electric field gradients and quadrupole couplings", "method": {"name": "r²SCAN", "program": "dft", "known_error": "In our tests on 74 crystals, none a known magnet or with a U, 83 quadrupole couplings lay typically 10% from the measured ones, but small ones can be far off, and in four salts with nearly degenerate d orbitals Fe's Mössbauer splittings were mostly 1.6 to 3 times too large."}, "notes": ["The gradients are for atoms at rest. Vzz is the tensor's principal value of largest size. A coupling is the size of eQVzz/h, for the isotope's tabulated quadrupole moment Q (Stone, IAEA, INDC(NDS)-0833, 2021). A site's number counts its element's sites in the structure's order.", "Spin–orbit coupling is left out, which can move the gradients at and beside Np. In our tests it moved some heavy elements' by next to nothing, and Bi's in Bi₂Se₃ by over half.", "The gradients are those of the magnetic state, whose order, uneven filling of the orbitals or slight distortion can give a site a gradient or an asymmetry that the structure's symmetry forbids. Where it makes a site's atoms differ, the largest is given. An NQR line leaves out the hyperfine field of that order, which would split it.", "The remaining notes are on the crystal's structure and ground state.", "A partly filled 5f shell has several states in r²SCAN, and a calculation can end in one that is up to 0.1 eV per atom above the lowest, with another gap and another ranking of the magnetic orders. An order of the 5f electrons can distort a crystal far more here than it really does: in our tests it strained a cubic one by 3.5%.", "The ground state's moments on neptunium are the spins alone, without the orbital moments that spin–orbit coupling brings. The real moments on neptunium, and their order, may be quite different, or they may vanish.", "r²SCAN puts the filled 5f levels of neptunium too high and the empty ones too low, so the real gap may be much wider than r²SCAN's.", "r²SCAN can choose the wrong magnetic order, or give one to a crystal that really has none.", "r²SCAN puts the magnetic metals Cr, Fe and Co too low in energy beside many of their compounds, so this crystal's energy above the hull may be too high."], "caution": "Some of these results are doubtful; see the notes after them.", "structure": {"cell": {"a": 3.468, "b": 7.887, "c": 8.205, "alpha": 72.43, "beta": 89.39, "gamma": 87.16}, "sites": [["Rb", "2i", 0.2347, 0.2035, 0.2663], ["Co", "2i", 0.2418, 0.0727, 0.9034], ["Np", "2i", 0.2671, 0.6669, 0.3433], ["N", "2i", 0.1959, 0.1647, 0.6584], ["N", "2i", 0.2683, 0.8489, 0.0596], ["N", "2i", 0.2868, 0.5121, 0.6371]], "relaxed_in": "r²SCAN", "starting_structure": "a calculated one from the Alexandria database"}, "values": {"sites": {"Rb": {"Vzz_1e21_V_per_m2": -7.23, "asymmetry": 0.66, "isotope": "87Rb", "quadrupole_coupling_size_MHz": 23.3, "highest_NQR_line_MHz": 12.5}, "Co": {"Vzz_1e21_V_per_m2": 3.28, "asymmetry": 0.79, "Vzz_axis": "at 47° to its shortest bond (to N)", "isotope": "59Co", "quadrupole_coupling_size_MHz": 33.3, "highest_NQR_line_MHz": 6.67}, "Np": {"Vzz_1e21_V_per_m2": null}, "N1": {"Vzz_1e21_V_per_m2": 2.3, "asymmetry": 0.25, "isotope": "14N", "quadrupole_coupling_size_MHz": 1.14, "highest_NQR_line_MHz": 0.924}, "N2": {"Vzz_1e21_V_per_m2": -1.41, "asymmetry": 0.92, "isotope": "14N", "quadrupole_coupling_size_MHz": 0.697, "highest_NQR_line_MHz": 0.684}, "N3": {"Vzz_1e21_V_per_m2": 0.76, "asymmetry": 0.54, "isotope": "14N", "quadrupole_coupling_size_MHz": 0.376, "highest_NQR_line_MHz": 0.333}}}, "ground_state": {"method": "r²SCAN", "program": "dft", "energy_above_hull_meV_per_atom": 42, "magnetic_order": "antiferromagnetic"}, "notes_on_the_results": {"notes": ["In 10²¹ V/m², Vzz comes out as +78.2 (asymmetry 0.15) at Np. That isn't given as a value, since the f shell may be partly filled, and this calculation can't be relied on for which of its orbitals are filled.", "By Löwdin's projections, Co's d orbitals hold 7.58 electrons, and dxy + dx²−y² − (dxz + dyz)/2 − dz² is +0.14, with z along the axis of Vzz. These counts move charge from anions to cations, so they compare only between sites with like neighbours, and to about 0.03 electron. A positive imbalance makes Vzz more positive, but uneven p orbitals, which aren't counted, often outweigh it.", "Where the asymmetry is near 1, Vzz's sign and axis say little.", "The remaining notes are on the crystal's structure and ground state.", "The crystal's relaxation began in space group P2_1/m with 12 atoms in the primitive cell, and didn't keep that symmetry.", "Against the structure on which the magnetic orders were first compared, the lowest one's relaxation strains the crystal by up to 2.8% and shifts atoms by up to 0.19 Å."]}, "run_times": {"this_property": ["r²SCAN single point with electric field gradients (24 atoms, 240 k-points, spin-polarised): 4.4 min on 16 vCPUs (Intel Xeon).", "r²SCAN single point (24 atoms, 240 k-points, spin-polarised): 5.2 min on 16 vCPUs (Intel Xeon).", "Together these used 2.6 vCPU-hours."]}}